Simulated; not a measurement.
{"formula": "MnAm6Ge2S14", "space_group": "P3", "property": "relaxed structure and formation energy", "method": {"name": "r²SCAN", "program": "dft", "known_error": "On compounds of Pa to Cm in our tests, with or without rVV10, it missed over 50 measured formation enthalpies by 0.07 to 0.08 eV per atom and 147 volumes by 2.2% on average."}, "notes": ["DFT took every step of the relaxation. No distortion of lower symmetry was looked for, except any that an order of spins or orbitals brings, so the crystal may be unstable against one.", "The values with spin–orbit coupling rest on a further run, with no atom moved and the spins started along c. All the others leave it out. With Pa to Cm we haven't tested the coupling's effect on the formation energy against measurement, and it can differ much between functionals and between programs.", "The hull is built from a list of measured and predicted phases of these elements, in the same method. Most of those were relaxed by a learned potential and then loosely by DFT, which in a few left the potential's cell as it was.", "In our tests the cohesive energies of 22 transition metals missed by 0.4 eV per atom on average, and a compound carries its elements' errors in proportion.", "In our tests the cohesive energies of Th to Cm missed by up to 1 eV per atom.", "The density takes Am's mass number as 243.", "The states at the Fermi level are averaged over about 0.1 eV.", "A label such as Am1 counts that element's sites, in the structure's order.", "Our list of phases has no other structure of this formula, so none was compared.", "Nearly all the compounds of Am from which the hull is built are copies of like elements' compounds, so a missing competing phase is likelier than usual.", "A partly filled 5f shell has several states in r²SCAN, and a calculation can end in one that is up to 0.1 eV per atom above the lowest, with another gap and another ranking of the magnetic orders. In our tests against measurement, r²SCAN bound trivalent americium too weakly, by about 0.8 eV for each Am atom, and tetravalent by 0.4. So it can make americium divalent where it really isn't.", "The moments on americium are the spins alone, without the orbital moment. In trivalent americium, the usual kind, the orbital moment cancels the spin, so americium may really have no moment.", "Americium has no stable isotope, so this crystal is radioactive.", "r²SCAN puts the filled 5f levels of americium too high and the empty ones too low, which can close a gap, and then makes its magnetic order unreliable.", "Without a U, r²SCAN can turn an insulating sulfide or selenide with moments into a metal, as r²SCAN did GaV₄S₈ in our tests, though most such metals had no gap in HSE06 either.", "r²SCAN can give a metal moments that are too large, or that the real one lacks, and can choose the wrong order."], "caution": "Some of these results are doubtful; see the notes after them.", "values": {"formation_energy_eV_per_atom": -1.527, "energy_above_hull_meV_per_atom": 0, "cohesive_energy_eV_per_atom": 4.4, "band_gap_eV": 0.0, "states_at_fermi_level_per_eV_per_atom": 0.59, "unenhanced_sommerfeld_coefficient_mJ_per_K2_per_mol_of_atoms": 1.4, "density_g_per_cm3": 6.81, "volume_Å3_per_atom": 22.36, "magnetic_order": "ferromagnetic", "kind_of_order_is_decided_in_this_method": true, "net_moment_μB_per_formula_unit": 41.0, "formation_energy_with_spin_orbit_eV_per_atom": -1.556, "band_gap_with_spin_orbit_eV": 0.0, "states_at_fermi_level_with_spin_orbit_per_eV_per_atom": 0.84, "dimensions_of_bonding": 3, "is_polar": true, "nearest_neighbours_Å": {"Ge–S": 2.18, "Mn–S": 2.47, "Am–S": 2.76}, "neighbours": {"Mn": "6 S at 2.47 Å [MnS₆ octahedron, angles 86 to 94°]", "Am1": "8 S (7 at 2.80 to 2.99 and 1 at 3.52 Å) and 1 Mn at 3.41 Å", "Am2": "8 S at 2.76 to 3.21 Å", "Ge1 and Ge2": "4 S at 2.18 to 2.22 Å [GeS₄ tetrahedron, angles 105 to 114°]", "S1, S2, S4 and S6": "1 Ge at 2.18 to 2.22 Å and 3 Am at 2.85 to 3.02 Å", "S3": "1 Mn at 2.47 Å and 4 Am (3 at 2.76 to 2.83 and 1 at 3.52 Å)", "S5": "1 Mn at 2.47 Å and 4 Am at 2.80 to 3.21 Å"}, "shortest_distances_of_other_pairs_Å": {"Am–Ge": 3.67}, "lowest_mixture_of_other_formulas": [{"formula": "Am3S4", "space_group": "I-43d", "share_of_atoms": 0.609, "formation_energy_eV_per_atom": -2.149, "structure_is_by_analogy": true}, {"formula": "GeS2", "space_group": "P2_1/c", "share_of_atoms": 0.261, "formation_energy_eV_per_atom": -0.402, "structure_is_from": "the Materials Project"}, {"formula": "MnS2", "space_group": "P-3m1", "share_of_atoms": 0.13, "formation_energy_eV_per_atom": -0.782, "structure_is_by_analogy": true}], "energy_above_that_mixture_meV_per_atom": -12}, "structure": {"cell": {"a": 10.028, "c": 5.904}, "sites": [["Mn", "1a", 0, 0, -0.0031], ["Am", "3d", 0.1292, 0.3626, 0.7944], ["Am", "3d", 0.3583, 0.2235, 0.2864], ["Ge", "1b", "1/3", "2/3", 0.3682], ["Ge", "1c", "2/3", "1/3", 0.868], ["S", "1b", "1/3", "2/3", 0.9977], ["S", "1c", "2/3", "1/3", 0.4983], ["S", "3d", 0.09, 0.2327, 0.2322], ["S", "3d", 0.1012, 0.5837, 0.5151], ["S", "3d", 0.2377, 0.1519, 0.7735], ["S", "3d", 0.5241, 0.1012, 0.0199]], "relaxed_in": "r²SCAN", "before_relaxation": {"source": "a guess, made by putting other elements into another crystal's structure, with its cell estimated from like compounds, by learned potentials and a fit to DFT's volumes", "space_group": "P3", "cell": {"a": 9.951, "c": 5.896}, "sites": [["Mn", "1a", 0, 0, 0], ["Am", "3d", 0.1336, 0.3591, 0.7827], ["Am", "3d", 0.3572, 0.2225, 0.2898], ["Ge", "1b", "1/3", "2/3", 0.3588], ["Ge", "1c", "2/3", "1/3", 0.871], ["S", "1b", "1/3", "2/3", 0.9853], ["S", "1c", "2/3", "1/3", 0.4966], ["S", "3d", 0.0963, 0.2489, 0.2339], ["S", "3d", 0.1001, 0.5808, 0.5178], ["S", "3d", 0.2514, 0.157, 0.7566], ["S", "3d", 0.5208, 0.0995, 0.0278]]}}, "notes_on_the_results": {"notes": ["Through its 6 S, Mn shares faces with 6 Am, and corners with 6 Am. Through its 8 S, each Am shares faces with 1 Mn and 2 Am, edges with 4 Am and 1 Ge, and corners with 1 Mn, 6 Am and 2 Ge. Through its 4 S, each Ge shares edges with 3 Am, and corners with 6 Am.", "The formation energy is relative to antiferromagnetic δ-Mn (lower in r²SCAN than its usual form), distorted double hcp Am (antiferromagnetic in r²SCAN, unlike the real metal), diamond Ge and orthorhombic S₈.", "The relaxed crystal is itself among the listed phases, one built by analogy with a form of Ho₆MnGe₂S₁₄.", "Spin–orbit coupling's change in the states at the Fermi level is so large that it may come from a sharp peak in the density of states, and is then unreliable."]}, "run_times": {"relaxation_and_ground_state": ["r²SCAN single point (23 atoms, 24 k-points, spin-polarised): 6.1 min on 4 vCPUs (Intel Xeon).", "r²SCAN single point, 16 runs (spin-polarised): from 1.8 min (23 atoms, 112 k-points, light settings) to 2.5 h (46 atoms, 126 k-points) on 16 vCPUs (Intel Xeon), summing to 3.8 h.", "r²SCAN relaxation (23 atoms, 112 k-points, spin-polarised, 12 steps): 25 min on 16 vCPUs (Intel Xeon).", "r²SCAN single point with band energies, 2 runs (23 atoms, 252 k-points, spin-polarised): 6.7 min (bands at 35 k-points) and 17 min (bands at 121 k-points) on 16 vCPUs (Intel Xeon).", "r²SCAN single point with density of states (23 atoms, 36 k-points, 288-point k-mesh for the density of states, spin-polarised): 2.6 min on 16 vCPUs (Intel Xeon).", "r²SCAN+SOC single point with density of states (23 atoms, 36 k-points, 288-point k-mesh for the density of states): 21 min on 16 vCPUs (Intel Xeon).", "Together these used 80 vCPU-hours."]}}